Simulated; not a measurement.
{"formula": "ScHf3V8", "space_group": "Cm", "property": "Bader charges", "method": {"name": "r²SCAN, with Bader's analysis of the density", "program": "our DFT code", "known_error": "In our tests on over 100 crystals, our DFT code's and VASP's mean charges of an element differed by 0.01 e in the median, and by about 0.3 e at most, in perchlorates, where our DFT code's match a calculation with all the electrons."}, "notes": ["Sites are numbered by element in the order of the structure's list, and are given only where an element's atoms differ by 0.05 e or more.", "A Bader charge is not an oxidation state: in a salt it's usually smaller, and in an alloy it also counts how the atoms share the space.", "Our own script averages the atoms' charges, and gives any maximum of the density on a bond between two like atoms of a non-metal or metalloid to those atoms.", "Electrons between the atoms, as in an electride, count as an atom's unless the density has a maximum there.", "The values leave out spin–orbit coupling.", "The remaining notes are on the crystal's structure and ground state.", "r²SCAN can give a metal moments that are too large, or that the real one lacks, and can choose the wrong order.", "r²SCAN's large moments on V made several metals' volumes over 5% too large in our tests."], "values": {"mean_charges_e": {"Sc": 1.43, "Hf": 0.93, "V": -0.53}, "charges_of_unlike_sites_e": {"Hf1": 0.94, "Hf2": 0.84, "Hf3": 0.99, "V1": -0.5, "V2": -0.64, "V3": -0.5, "V4": -0.46, "V5": -0.58, "V6": -0.47}, "mean_basin_volumes_Å3": {"Sc": 11.7, "Hf": 17.3, "V": 17.6}}, "structure": {"cell": {"a": 9.26, "b": 5.246, "c": 8.419, "beta": 91.91}, "sites": [["Sc", "2a", 0, 0, 0], ["Hf", "2a", 0.0014, 0, 0.3788], ["Hf", "2a", 0.6568, 0, 0.8725], ["Hf", "2a", 0.6598, 0, 0.4988], ["V", "2a", 0.1632, 0, 0.6868], ["V", "2a", 0.3255, 0, 0.9385], ["V", "2a", 0.3264, 0, 0.4338], ["V", "2a", 0.5024, 0, 0.1908], ["V", "4b", 0.2546, 0.2713, 0.1919], ["V", "4b", 0.4156, 0.2531, 0.6839]], "relaxed_in": "r²SCAN", "starting_structure": "a calculated one from the Alexandria database"}, "ground_state": {"method": "r²SCAN", "program": "our DFT code", "energy_above_hull_meV_per_atom": 66, "magnetic_order": "antiferromagnetic"}, "notes_on_the_results": {"notes": ["The remaining notes are on the crystal's structure and ground state.", "The crystal's relaxation began in space group P3m1 with 12 atoms in the primitive cell, and didn't keep that symmetry."]}, "run_times": {"this_property": ["Our DFT code, r²SCAN single point with Bader charges (24 atoms, 288 k-points, spin-polarised): 9.1 min on 16 vCPUs (AMD EPYC)."]}}